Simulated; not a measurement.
{"formula": "SrMgSi2P4", "space_group": "I-4", "property": "surface energy and band edges", "of": {"face": "(2 1 1)", "terminations": ["half a plane of Mg, with Sr at 0.68 Å beneath it as cut", "half a plane of Mg, with P at 0.31 Å beneath it as cut"]}, "method": {"name": "r²SCAN on a slab", "program": "dft"}, "notes": ["The cut leaves half of one plane on each side, and a face that ends in a whole plane can have very different values.", "The cut breaks 6.3 Sr–P (2.96 to 3.53 Å), 4.7 Si–P (2.22 to 2.27 Å) and 3.1 Mg–P (2.69 Å) bonds per nm², for the two new faces together.", "The slab's two sides differ, so its energy and stress are their means, and any pair of numbers is in the order of the terminations.", "The slab is bare and stoichiometric. A learned potential (PET-OMat) chose its cut.", "The remaining notes are on the crystal's structure and ground state.", "The gap in r²SCAN is typically 20 to 30% too narrow, by our tests."], "caution": "Some of these results are doubtful; see the notes after them.", "values": {"mean_surface_energy_J_per_m2": null, "ionisation_energy_eV": null, "electron_affinity_eV": null}, "structure": {"cell": {"a": 6.425, "c": 8.398}, "sites": [["Sr", "2a", 0, 0, 0], ["Mg", "2c", 0, 0.5, 0.25], ["Si", "2b", 0, 0, 0.5], ["Si", "2d", 0, 0.5, 0.75], ["P", "8g", 0.1786, 0.229, 0.6436]], "relaxed_in": "r²SCAN", "starting_structure": "a calculated one from the Open Quantum Materials Database", "slab": {"atoms": 96, "thickness_A": 16.3, "surface_cell": {"a": 6.19, "b": 20.66, "gamma": 94.0}}}, "ground_state": {"method": "r²SCAN", "program": "dft", "energy_above_hull_meV_per_atom": 85, "magnetic_order": "none"}, "notes_on_the_results": {"notes": ["As cut, the slab has an electric field inside, from a polar cut or from charge that passes between its sides, and it wasn't relaxed. Another termination of this face needn't have one. Such a field tilts a slab's levels, and makes its energy depend on its thickness. So its figures are unreliable, and none is given as a value."], "on_the_method": {"known_error": "None applies, since it gives no value."}}, "run_times": {"this_property": ["The learned potential PET-OMat, first guess at the structure, which DFT may not use (8 atoms): 7 s on 4 vCPUs (Intel Xeon).", "The learned potential PET-OMat, screening and relaxations of candidate slabs, 4 runs (at most 128 atoms): from 48 s (1 face) to 4.7 min (13 faces) on 16 vCPUs, summing to 8.8 min.", "r²SCAN single point, 19 runs: from 9 s (32 atoms, 6 k-points, cell with vacuum) to 5.8 min (96 atoms, 27 k-points, cell with vacuum) on 16 vCPUs, summing to 15 min.", "r²SCAN single point, 9 runs: from 13 s (8 atoms, 80 k-points) to 36 s (32 atoms, 6 k-points, cell with vacuum) on 4 vCPUs (Intel Xeon), summing to 3.8 min.", "r²SCAN relaxation in a fixed cell, 8 runs (cell with vacuum): from 14 s (24 atoms, 9 k-points, 5 steps) to 58 s (40 atoms, 9 k-points, 8 steps) on 16 vCPUs, summing to 3.5 min.", "r²SCAN single point with band energies, 4 runs (cell with vacuum): from 33 s (48 atoms, 20 k-points, bands at 16 k-points) to 69 s (48 atoms, 12 k-points, bands at 16 k-points) on 16 vCPUs, summing to 3.4 min.", "r²SCAN single point with band energies (8 atoms, 4×4×4 k-mesh, bands at 1 k-point): 7 s on 4 vCPUs (Intel Xeon).", "HSE06 single point with band energies (8 atoms, 4×4×4 k-mesh, bands at 3 k-points): 12 s on 16 vCPUs (AMD EPYC).", "HSE06 single point, 3 runs (cell with vacuum): from 11 s (24 atoms, 4 k-points) to 1.7 min (32 atoms, 6 k-points) on 16 vCPUs, summing to 2.7 min.", "Together these used 9.2 vCPU-hours.", "These runs were for 6 cuts of its faces together."]}}